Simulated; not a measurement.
{"fragment": "Ti(N(CH3)2)2(NH3)Cl", "formula": "TiC4H15N3Cl", "face": "TiN(100)", "about": "Part of a network of reactions for the thermal atomic layer deposition of TiN on itself. The slab was cut from the crystal at rev-vdW-DF2's lattice (a = 4.230 Å), and is 6.4 Å thick, with its lowest 50% of atoms held and N and Ti outermost. In rev-vdW-DF2 it had the lowest surface energy of 6 endings with the film's own formula, of 6 low-index faces that aren't polar, each in its smallest cell. In rev-vdW-DF2's tests of this slab with Cl, CO and an adatom, a finer k-mesh than the energies' moved an energy of adsorption by up to 0.03 eV (1.4%), a wider cell (where the site was the same) by 0.010 eV (0.5%), and more held layers by 0.12 eV (6.2%), where the percentages are of those energies' mean size. Its low work function can bring the program's warning of density in the vacuum, but 7.5 Å more vacuum moved the energies of NH₃, NH₂ and Br by under 0.001 eV (0.1% of their binding). Vibrations are taken on a rigid slab, so by the reduced mass the stretch of a bond to one of its N, other than H's, can be a quarter or more too low.", "method": "Plane-wave PAW DFT. rev-vdW-DF2 made the structures and vibrations, from starts that learned potentials proposed, and r²SCAN+rVV10, optB88-vdW and RPBE are single points on those structures. optB88-vdW is close kin to rev-vdW-DF2, so their agreement shows little, and RPBE has no dispersion, so it binds large fragments too weakly. A star marks what is adsorbed. Each fragment is alone in its cell on a clean face, where a film that grows is crowded and rough. Energies are electronic, with no zero-point energy unless they say so. The slab is Ti48N48, with its lowest 48 atoms held, in a cell of 1.07 nm² by 25 Å, with a dipole correction. Its k-mesh is 2×2 shifted for structures and 3×3 for energies, which are extrapolated from a Gaussian smearing of 0.2 eV. Each energy had a search for lower electronic states. rev-vdW-DF2's also tested for a magnet, and the other methods have spin only where it found one. Free molecules and solids were relaxed in rev-vdW-DF2 too, in cells and meshes of their own, and each method has one cutoff for them and the slab. Atoms count as bonded within 1.22 times the sum of their covalent radii plus 0.1 Å, and hollows of different stacking aren't told apart. Wavenumbers are with the slab held still, so by the reduced mass the stretch of a bond to one of its atoms is too low, by up to about half where that atom is much the lighter.", "search": "The learned potential PET-MAD relaxed 112 starts, which were made by docking it at random sites. It then tried 96 changes to the lowest. Another learned potential relaxed 144 more starts. DFT relaxed 5 of the proposed structures.", "known_errors": ["Against 9 binding energies of H, O and small molecules on Ru, Rh and Ir, derived from measurements, the mean absolute error was 0.33 eV (29% of the mean size) in rev-vdW-DF2, 0.49 (43%) in r²SCAN+rVV10, 0.33 (29%) in optB88-vdW and 0.29 (25%) in RPBE. In rev-vdW-DF2, all of them were too strong. RPBE's error is mostly that of NH₃ and two alkanes, which it binds too weakly or not at all. In rev-vdW-DF2, 7 differences between them of over 0.2 eV (0.61 on average) were 25% off, and 100% had the right sign. So rev-vdW-DF2 missed our pass mark (0.2 eV and 25%, with differences under 50% off and 85% right in sign). Trends between faces are barely tested. No measured case had a halogen, a precursor or a large ligand, or was on Mo or a compound.", "In all 26 whole reactions that were checked against tabulated enthalpies (of metal halides, carbonyls and RuO₄), all four methods put the way from the gaseous precursor to the film too far uphill, by a mean 1.6 to 1.9 eV a molecule (47% to 57% of the mean size). Their spread doesn't show this error, and how it's shared among the steps is unknown.", "A random 75 early fragments were searched again, about three times as hard and from another seed. In rev-vdW-DF2 that found a state over 0.1 eV lower (3% of a mean formation energy) in 6 of them, by at most 0.8 eV. The larger ones among them had had about 50 to 65 starts on PET-MAD, where later ones have 112."], "first_starts_that_became_something_else_on_PET-MAD": {"Ti(N(CH3)2)2Cl* + NH3*": 13}, "formation_energy_eV": {"reaction": "Ti(solid) + 4 CH4(g) + 3 NH3(g) + HCl(g) → Ti(N(CH3)2)2(NH3)Cl* + 5.5 H2(g)", "rev-vdW-DF2": -1.55, "r²SCAN+rVV10": -1.81, "optB88-vdW": -2.05, "RPBE": 2.0, "range": "4.05 eV, 219% of their mean size (0.50 eV without RPBE)", "signs": "differ, but only by RPBE's"}, "in_rev-vdW-DF2": {"bonded": "Ti to 1 N and 4 Ti; N to 1 Ti (×2); Cl to 1 Ti", "bonds_to_the_slab_Å": {"Ti1–N(s)": [1.97], "Ti1–Ti(s)": [2.91, 2.95, 2.95, 3.14], "N6–Ti(s)": [2.22], "N15–Ti(s)": [2.22], "Cl20–Ti(s)": [2.6]}, "own_bonds_Å": {"Ti1–N6": 2.16, "C2–N6": 1.47, "N6–C7": 1.46, "Ti1–N15": 2.16, "C11–N15": 1.46, "N15–C16": 1.47, "Ti1–Cl20": 2.4, "Ti1–N21": 2.31}, "bader_charge_e": -0.34, "bader_charges_e": {"Ti1": 1.6, "C2": 0.31, "N6": -1.15, "C7": 0.32, "C11": 0.32, "N15": -1.15, "C16": 0.31, "Cl20": -0.7, "N21": -1.05}, "work_function_eV": {"clean": 3.17, "with_it": 2.48}, "d_band_centre_of_the_bonded_atoms_when_clean_eV": 0.79, "moment_of_the_cell_μB": 1.07, "largest_move_of_a_slab_atom_Å": 0.16, "wavenumbers_cm-1": "64 80 85 96 102 126 140 154 175 179 181 189 213 222 248 256 263 277 284 294 306 315 318 368 414 430 483 485 494 536 907 915 1020 1020 1060 1060 1098 1099 1108 1110 1141 1193 1194 1368 1368 1392 1393 1406 1406 1423 1424 1438 1439 1450 1452 1598 1599 2781 2783 2816 2818 2834 2838 2851 2853 2993 2994 3029 3031 3347 3451 3465", "poses_and_their_eV_above_it_on_the_structures_mesh": [["Ti to 1 N and 4 Ti; N to 1 Ti (×2); Cl to 1 Ti", 0.0], ["Ti to 1 N and 4 Ti; N to 1 Ti (×2); Cl to 1 Ti", 0.1], ["Ti to 1 N and 4 Ti; N to 1 Ti (×2); Cl to 1 Ti", 0.29]], "structure_Å": "Ti1 0.00 0.00 2.01; C2 0.28 3.04 2.84; H3 -0.10 4.07 2.67; H4 0.35 2.91 3.94; H5 1.29 2.96 2.42; N6 -0.62 2.06 2.22; C7 -1.94 2.27 2.81; H8 -2.35 3.27 2.55; H9 -2.65 1.50 2.48; H10 -1.90 2.25 3.93; C11 -0.92 -2.84 2.82; H12 -1.87 -2.40 2.48; H13 -0.92 -3.92 2.55; H14 -0.89 -2.81 3.93; N15 0.22 -2.14 2.22; C16 1.43 -2.70 2.84; H17 1.47 -3.80 2.67; H18 1.44 -2.55 3.94; H19 2.33 -2.24 2.42; Cl20 2.29 0.46 2.56; N21 -0.47 -0.09 4.27; H22 -1.45 -0.26 4.51; H23 -0.19 0.79 4.70; H24 0.09 -0.83 4.70; Ti(s) -2.27 -0.46 -0.10; Ti(s) 0.30 -2.15 0.00; Ti(s) -0.55 2.09 0.00; Ti(s) 2.03 0.41 -0.03; N(s) -0.12 -0.03 0.05"}, "run_times": ["a search for a fragment's poses with the learned potential PET-MAD (120 atoms): 1,146 s on 16 vCPUs (Intel Xeon).", "relaxations with a learned potential, and not DFT (120 atoms): 36 s on one shared H100.", "rev-vdW-DF2 relaxation of a slab, 6 runs (96 to 120 atoms): 72 to 841 s each on 16 vCPUs (AMD EPYC, Intel Xeon).", "rev-vdW-DF2 single point on a slab, with a search for lower electronic states, 2 runs (96 atoms): 53 to 339 s each on 16 vCPUs (AMD EPYC, Intel Xeon).", "r²SCAN+rVV10 single point on a slab, with a search for lower electronic states (96 atoms): 141 s on 16 vCPUs (AMD EPYC).", "optB88-vdW single point on a slab, with a search for lower electronic states (96 atoms): 53 s on 16 vCPUs (AMD EPYC).", "RPBE single point on a slab, with a search for lower electronic states (96 atoms): 125 s on 16 vCPUs (Intel Xeon).", "rev-vdW-DF2 single point on a slab, with a search for lower electronic states (120 atoms): 630 s on 32 vCPUs (Intel Xeon).", "rev-vdW-DF2 force constants of an adsorbate by finite differences in the DFT code, 4 runs (120 atoms): 1,066 to 3,885 s each on 16 vCPUs (AMD EPYC, Intel Xeon).", "r²SCAN+rVV10 single point on a slab, with a search for lower electronic states (120 atoms): 307 s on 32 vCPUs (AMD EPYC).", "optB88-vdW single point on a slab, with a search for lower electronic states (120 atoms): 479 s on 32 vCPUs (Intel Xeon).", "RPBE single point on a slab, with a search for lower electronic states (120 atoms): 666 s on 32 vCPUs (Intel Xeon)."]}